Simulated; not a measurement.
{"formula": "La8IrIn2", "space_group": "C2/m", "property": "Bader charges", "method": {"name": "r²SCAN, with Bader's analysis of the density", "program": "our DFT code", "known_error": "In our tests on over 100 crystals, our DFT code's and VASP's mean charges of an element differed by 0.01 e in the median, and by about 0.3 e at most, in perchlorates, where our DFT code's match a calculation with all the electrons."}, "notes": ["Sites are numbered by element in the order of the structure's list, and are given only where an element's atoms differ by 0.05 e or more.", "A Bader charge is not an oxidation state: in a salt it's usually smaller, and in an alloy it also counts how the atoms share the space.", "Our own script averages the atoms' charges, and gives any maximum of the density on a bond between two like atoms of a non-metal or metalloid to those atoms.", "Electrons between the atoms, as in an electride, count as an atom's unless the density has a maximum there.", "The values leave out spin–orbit coupling."], "structure": {"cell": {"a": 18.751, "b": 5.645, "c": 7.044, "beta": 110.19}, "sites": [["La", "4i", 0.0936, 0, 0.4029], ["La", "4i", 0.1466, 0, 0.9225], ["La", "4i", 0.2883, 0, 0.7587], ["La", "4i", 0.4968, 0, 0.2196], ["Ir", "2a", 0, 0, 0], ["In", "4i", 0.3235, 0, 0.3131]], "relaxed_in": "r²SCAN", "starting_structure": "a calculated one from the Alexandria database"}, "values": {"mean_charges_e": {"La": 0.75, "Ir": -2.43, "In": -1.78}, "charges_of_unlike_sites_e": {"La1": 0.69, "La2": 0.82, "La3": 0.74, "La4": 0.74}, "mean_basin_volumes_Å3": {"La": 29.3, "Ir": 34.6, "In": 40.4}}, "ground_state": {"method": "r²SCAN", "program": "our DFT code", "energy_above_hull_meV_per_atom": 30, "magnetic_order": "none"}, "run_times": {"this_property": ["Our DFT code, r²SCAN single point with Bader charges (11 atoms, 240 k-points): 19 s on 16 vCPUs (AMD EPYC)."]}}